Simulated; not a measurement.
{"formula": "La4RhIn3", "space_group": "P4/mmm", "property": "magnetic ground state among collinear orders", "method": {"name": "r²SCAN", "program": "dft", "known_error": "On metals with no moment on V to Ni or in an f shell in our tests, it told rightly whether a magnet has a net moment or is an antiferromagnet in 4 of 7, gave moments to 7 of 18 that have no magnetic order, and made weak magnets' moments several times too large. Its competing phases and elements may have used any of our builds. Put on one zero, their energies agreed within 0.13 meV per atom in nine of ten, but about one magnetic run in fifty ended in another state."}, "notes": ["The moments are spins alone, and a site's is that within a sphere whose radius is about 0.4 of its atom's shortest bond.", "A label such as La2 counts that element's sites, in the structure's order."], "caution": "Some of these results are doubtful; see the notes after them.", "values": {"magnetic_order": "ferromagnetic", "kind_of_order_is_decided_in_this_method": false, "net_moment_μB_per_formula_unit": 0.2, "magnetisation_T": 0.01, "site_moments_μB": {"La2": 0.06}, "spin_polarisation_at_fermi_level_percent": -5}, "structure": {"cell": {"a": 3.624, "c": 17.473}, "sites": [["La", "2g", 0, 0, 0.0989], ["La", "2g", 0, 0, 0.3676], ["Rh", "1c", 0.5, 0.5, 0], ["In", "1d", 0.5, 0.5, 0.5], ["In", "2h", 0.5, 0.5, 0.237]], "relaxed_in": "r²SCAN", "starting_structure": "a calculated one from the Alexandria database"}, "ground_state": {"method": "r²SCAN", "program": "dft", "energy_above_hull_meV_per_atom": 65}, "notes_on_the_results": {"notes": ["The polarisation is averaged over about 0.1 eV, and is negative since it favours the minority spin.", "The magnetic order is undecided, since the lowest states are too close to rank with confidence. The values are for one of them. DFT often gives a metal weak moments that the real one lacks, so this one's may not be real.", "This is the lowest state found from eight collinear starts. With the full k-points, and relaxed only where that promised a gain, the best other state, which has no moments, lies 0.4 meV per magnetic atom higher. The atoms that count as magnetic here are half of the La."]}}